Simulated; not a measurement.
{"formula": "AgIrI4", "space_group": "C2/m", "property": "spin–orbit splittings at the band edges", "method": {"name": "r²SCAN with spin–orbit coupling", "program": "dft", "known_error": "In our tests on 11 semiconductors with no atom heavier than tellurium, r²SCAN's split-off energies were typically 5% under the measured ones (in Carrier and Wei, arXiv:cond-mat/0403409), while its gaps are usually too narrow, and its spin splittings have had only one test against measurement (Sakano et al., arXiv:1205.3005)."}, "notes": ["The bands, and so the gap, were made self-consistent with spin–orbit coupling, with no atom moved.", "The crystal has an inversion, which with time reversal keeps every level twofold, so no band's spins are split.", "Coordinates of k are in the reciprocal axes of the conventional cell.", "The remaining notes are on the crystal's structure and ground state.", "r²SCAN+rVV10 puts Cu's and Ag's filled d levels too high, so such a compound's gap is typically 1 to 2 eV too narrow, and can close."], "values": {"r²SCAN_gap_without_the_coupling_eV": 0.51, "r²SCAN_gap_with_the_coupling_eV": 0.53, "valence_top_at": "zone-boundary point k = (1, 0, 0)", "conduction_bottom_at": "near k = (0.85, 0.26, 0.12)", "valence_spin_splitting_meV": 0, "valence_spin_splitting_coefficient_α_eV_Å": 0, "conduction_spin_splitting_meV": 0, "conduction_spin_splitting_coefficient_α_eV_Å": 0}, "structure": {"cell": {"a": 12.697, "b": 4.021, "c": 7.419, "beta": 101.77}, "sites": [["Ag", "2a", 0, 0, 0], ["Ir", "2d", 0, 0.5, 0.5], ["I", "4i", 0.1169, 0, 0.4018], ["I", "4i", 0.3718, 0, 0.1614]], "relaxed_in": "r²SCAN+rVV10", "starting_structure": "a calculated one from the Alexandria database"}, "ground_state": {"method": "r²SCAN+rVV10", "program": "dft", "energy_above_hull_meV_per_atom": 42, "magnetic_order": "none"}, "notes_on_the_results": {"notes": ["Without the coupling, neither edge is a threefold level that lies clear of the other bands, so no split-off energy is given."]}, "run_times": {"this_property": ["r²SCAN single point, 2 runs (6 atoms): 8 s (60 k-points) and 11 s (200 k-points) on 4 vCPUs (Intel Xeon).", "r²SCAN single point with band energies (6 atoms, 128 k-points, bands at 198 k-points): 11 s on 16 vCPUs (Intel Xeon).", "r²SCAN single point with band energies, 2 runs (6 atoms, 128 k-points): 17 s (bands at 15 k-points) and 18 s (bands at 35 k-points) on 4 vCPUs (Intel Xeon).", "r²SCAN+SOC single point with band energies (6 atoms, 96 k-points, with a search for the band edges over many further k-points): 16 s on 16 vCPUs (Intel Xeon).", "Together these used 11 vCPU-minutes."]}}